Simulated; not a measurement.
{"formula": "CuPN2", "space_group": "I-42d", "property": "surface energy and band edges", "of": {"face": "(1 1 2)", "terminations": ["N, with N at 0.41 Å and CuP at 0.81 Å beneath it as cut", "CuP, with N at 0.41 Å beneath it as cut"]}, "method": {"name": "r²SCAN on a slab", "program": "dft"}, "notes": ["The cut breaks 6.4 Cu–N (2.09 Å) and 6.4 P–N (1.65 Å) bonds per nm², for the two new faces together.", "The slab's two sides differ, so its energy and stress are their means, and any pair of numbers is in the order of the terminations.", "The slab is bare and stoichiometric. A learned potential (PET-OMat) chose its cut.", "The remaining notes are on the crystal's structure and ground state.", "The gap in r²SCAN is typically 20 to 30% too narrow, by our tests."], "caution": "Some of these results are doubtful; see the notes after them.", "values": {"mean_surface_energy_J_per_m2": null, "ionisation_energy_eV": null, "electron_affinity_eV": null}, "structure": {"cell": {"a": 4.461, "c": 7.692}, "sites": [["Cu", "4a", 0, 0, 0], ["P", "4b", 0, 0, 0.5], ["N", "8d", 0.3341, 0.25, 0.125]], "relaxed_in": "r²SCAN", "starting_structure": "a calculated one from the Materials Project", "slab": {"atoms": 64, "thickness_A": 19.5, "surface_cell": {"a": 4.97, "b": 6.31, "gamma": 90.0}}}, "ground_state": {"method": "r²SCAN", "program": "dft", "energy_above_hull_meV_per_atom": 16, "magnetic_order": "none"}, "notes_on_the_results": {"notes": ["As cut, the slab has an electric field inside, from a polar cut or from charge that passes between its sides, and it wasn't relaxed. Another termination of this face needn't have one. Such a field tilts a slab's levels, and makes its energy depend on its thickness. So its figures are unreliable, and none is given as a value."], "on_the_method": {"known_error": "None applies, since it gives no value."}}, "run_times": {"this_property": ["The learned potential PET-OMat, first guess at the structure, which DFT may not use (8 atoms): 11 s on 4 vCPUs (Intel Xeon).", "The learned potential PET-OMat, screening and relaxations of candidate slabs, 4 runs (at most 128 atoms): from 45 s (1 face) to 9.3 min (13 faces) on 16 vCPUs, summing to 15 min.", "r²SCAN single point, 15 runs: from 28 s (48 atoms, 15 k-points, cell with vacuum) to 11 min (80 atoms, 77 k-points, cell with vacuum) on 16 vCPUs (AMD EPYC), summing to 46 min.", "r²SCAN single point, 8 runs: from 7 s (8 atoms, 200 k-points) to 2.7 min (8 atoms, 2,431 k-points) on 4 vCPUs, summing to 8.1 min.", "r²SCAN relaxation in a fixed cell, 8 runs (cell with vacuum): from 1.8 min (32 atoms, 16 k-points, 6 steps) to 45 min (96 atoms, 36 k-points, 8 steps) on 16 vCPUs, summing to 2.0 h.", "HSE06 single point with band energies (8 atoms, 5×5×5 k-mesh, bands at 2 k-points): 40 s on 16 vCPUs (Intel Xeon).", "r²SCAN single point with band energies (8 atoms, 5×5×5 k-mesh, bands at 1 k-point): 2 s on 4 vCPUs (AMD EPYC).", "r²SCAN single point with band energies, 2 runs (cell with vacuum): 2.1 min (48 atoms, 25 k-points, bands at 38 k-points) and 11 min (96 atoms, 65 k-points, bands at 21 k-points) on 16 vCPUs (AMD EPYC).", "HSE06 single point, 3 runs (cell with vacuum): from 1.7 min (32 atoms, 9 k-points) to 3.6 h (64 atoms, 10 k-points) on 16 vCPUs (AMD EPYC), summing to 4.4 h.", "Together these used 122 vCPU-hours.", "These runs were for 5 cuts of its faces together."]}}